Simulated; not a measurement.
{"formula": "WSeS", "space_group": "P-6m2", "property": "quasiparticle band gap", "method": {"name": "G₀W₀ from r²SCAN, without phonons or spin–orbit coupling, but for the values that name the coupling", "program": "dft", "known_error": "In our tests on nine chalcogenides, nitrides and silicides of early transition metals, G₀W₀ from r²SCAN missed the measured gap by 0.15 eV on average, and was usually too wide."}, "notes": ["For the gap with spin–orbit coupling, each band edge is moved as the coupling moves it in r²SCAN.", "The DFT code gives the quasiparticle levels, and our own scripts extrapolate them in plane waves and k-points and interpolate them onto a denser mesh of k-points."], "structure": {"cell": {"a": 3.232, "c": 12.826}, "sites": [["W", "1a", 0, 0, 0], ["W", "1d", "1/3", "2/3", 0.5], ["Se", "2g", 0, 0, 0.3682], ["S", "2h", "1/3", "2/3", 0.1203]], "relaxed_in": "r²SCAN+rVV10", "starting_structure": "a calculated one from the Alexandria database"}, "values": {"band_gap_eV": 1.18, "gap_type": "indirect", "valence_top_at": "Γ", "conduction_bottom_at": "K", "least_direct_gap_eV": 1.3, "least_direct_gap_at": "K", "numerical_error_eV": 0.07, "quasiparticle_weight_at_valence_top": 0.76, "quasiparticle_weight_at_conduction_bottom": 0.76, "gap_between_the_same_states_in_r²SCAN_eV": 0.85, "gap_between_the_same_states_with_bare_exchange_eV": 5.4, "band_gap_with_spin_orbit_eV": 1.05, "gap_type_with_spin_orbit": "direct", "valence_top_with_spin_orbit_at": "K", "least_direct_gap_with_spin_orbit_eV": 1.05}, "measured": ["Measured on WSeS (P3m1): optical gap 1.89 eV (film, 1 layer, 4 K, reflectance contrast and photoluminescence).", "Measured on WSeS (alloy, P63/mmc): optical gap 1.77 eV (1 layer, micro-photoluminescence peak).", "Measured on WSeS (P3m1): optical gap 1.9 eV (film, 1 layer, 0 K, photoluminescence)."], "ground_state": {"method": "r²SCAN+rVV10", "program": "dft", "energy_above_hull_meV_per_atom": 13, "band_gap_eV": 0.84, "band_gap_with_spin_orbit_eV": 0.73, "magnetic_order": "none"}, "notes_on_the_results": {"notes": ["G₀W₀ starts from r²SCAN without rVV10, whose gap on this structure is 0.85 eV.", "On 192 k-points, with the screening and the empty bands cut off at 100 eV, G₀W₀'s gap is an unconverged 1.25 eV. Extrapolating the mesh, from 98 and 192 points, changes that by −0.03 eV. Extrapolating the basis, by runs with harder PAW files and cutoffs of up to 260 eV on a coarser mesh, and by a remainder that is fitted to higher cutoffs in small cells, changes it by −0.04 eV. An edge lies between the mesh's points, where the correction is interpolated. The numerical error is about ±0.07 eV, mostly from the basis.", "The remaining notes are on the crystal's structure and ground state.", "The crystal's relaxation began in space group P3m1 with 6 atoms in the primitive cell, and ended within 0.03 Å of the higher symmetry of space group P-6m2."]}, "run_times": {"this_property": ["G₀W₀@r²SCAN quasiparticle energies with their ground state, 5 runs (6 atoms): from 9 s (9 k-points, 299 bands, 100 eV screening cutoff) to 54 s (9 k-points, 1,155 bands, 260 eV screening cutoff) on 4 vCPUs (AMD EPYC), summing to 2.5 min.", "G₀W₀@r²SCAN quasiparticle energies with their ground state (6 atoms, 192 k-points, 299 bands, 100 eV screening cutoff): 22 s on 16 vCPUs (AMD EPYC).", "r²SCAN+rVV10 single point with band energies, 2 runs (6 atoms, 300 k-points): 6 s (bands at 1 k-point) and 10 s (bands at 33 k-points) on 4 vCPUs (AMD EPYC).", "r²SCAN single point, 2 runs (6 atoms): 5 s (98 k-points) and 6 s (432 k-points) on 4 vCPUs (AMD EPYC).", "r²SCAN single point with band energies, 3 runs (6 atoms, 300 k-points): from 8 s (bands at 12 k-points) to 14 s (bands at 124 k-points) on 4 vCPUs (AMD EPYC), summing to 32 s.", "r²SCAN+SOC single point with band energies (6 atoms, 243 k-points, with a search for the band edges over many further k-points): 9 s on 16 vCPUs (AMD EPYC).", "Together these used 22 vCPU-minutes."]}}